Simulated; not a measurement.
{"formula": "K3BeH5", "space_group": "I4/mcm", "property": "refractive index and optical absorption", "method": {"name": "r²SCAN by independent particles, moved to HSE06's gap, without excitons, local fields, phonons or spin–orbit coupling", "program": "dft", "known_error": "In our tests on 54 crystals with direct gaps over 1.2 eV, it missed the refractive index measured below the gap by 3% on average, while Abbe numbers were about a quarter too high, and absorption near the edge was often only half the measured."}, "notes": ["The remaining notes are on the crystal's structure and ground state.", "The gap in r²SCAN is typically 20 to 30% too narrow, by our tests."], "values": {"refractive_index_at_long_wavelengths": 1.61, "electronic_permittivity": 2.6, "refractive_index_at_589_nm": 1.64, "refractive_index_at_589_nm_by_polarisation": {"across c": 1.64, "along c": 1.65}, "birefringence_at_long_wavelengths": 0.01, "birefringence_at_589_nm": 0.011, "abbe_number": 29, "onset_of_direct_absorption_at_1_per_μm_eV": 5.03, "onset_above_band_gap_eV": 0.02, "onset_of_direct_absorption_at_10_per_μm_eV": 6.06, "direct_absorption_at_589_nm_per_μm": 0, "efficiency_of_an_ideal_solar_cell_0.5_μm_thick_by_direct_absorption_percent": 0.0}, "structure": {"cell": {"a": 7.312, "c": 10.653}, "sites": [["K", "4a", 0, 0, 0.25], ["K", "8h", 0.1775, 0.6775, 0], ["Be", "4b", 0, 0.5, 0.25], ["H", "4c", 0, 0, 0], ["H", "16l", 0.1146, 0.6146, 0.3305]], "relaxed_in": "r²SCAN", "starting_structure": "a calculated one from the Alexandria database"}, "ground_state": {"method": "r²SCAN", "program": "dft", "energy_above_hull_meV_per_atom": 6, "magnetic_order": "none"}, "notes_on_the_results": {"notes": ["Every transition is moved up by 0.65 eV, which makes the least direct gap 5.02 eV, as in HSE06. That is also its band gap, to within 0.02 eV.", "The transition across r²SCAN's least direct gap, at Γ, is allowed: its Kane energy 2|p|²/m is 1.52 eV, as a mean over polarisations (2.3 across c and 0.00 along c). That is summed over the 2 transitions within about 0.03 eV of the lowest.", "Some polarisation reaches 1 per μm at 5.02 eV, and at 5.23 eV all of them do, a spread of 0.21 eV. By axis, it is first reached at 5.02 eV across c and 5.23 eV along c.", "Up to 12 eV, the mean ε₂, smoothed by 0.1 eV, has peaks of 5.2 at 7.3 eV and 4.4 at 8.2 eV.", "The onsets share the error of HSE06's gap. In our tests on crystals other than halides to which it gave 4 to 6 eV, HSE06 missed 14 measured band gaps by 0.4 eV on average, nearly always too narrow, and 28 edges of absorption by as much, either way."]}, "run_times": {"this_property": ["HSE06 single point with band energies (18 atoms, 16 k-points, bands at 3 k-points): 11 s on 16 vCPUs (AMD EPYC).", "r²SCAN single point with independent-particle optics (18 atoms, 75 k-points, 93 bands, k·p interpolation between the k-points): 30 s on 4 vCPUs (AMD EPYC).", "r²SCAN single point with independent-particle optics (18 atoms, 75 k-points, 1 k-point for the optics, 33 empty bands): 9 s on 4 vCPUs (AMD EPYC).", "Together these used 5.5 vCPU-minutes."]}}